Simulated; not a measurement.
{"formula": "ZrPd6Au", "space_group": "P4/mmm", "property": "Bader charges", "method": {"name": "r²SCAN, with Bader's analysis of the density", "program": "our DFT code", "known_error": "In our tests on over 100 crystals, our DFT code's and VASP's mean charges of an element differed by 0.01 e in the median, and by about 0.3 e at most, in perchlorates, where our DFT code's match a calculation with all the electrons."}, "notes": ["A Bader charge is not an oxidation state: in a salt it's usually smaller, and in an alloy it also counts how the atoms share the space.", "Our own script averages the atoms' charges, and gives any maximum of the density on a bond between two like atoms of a non-metal or metalloid to those atoms.", "Electrons between the atoms, as in an electride, count as an atom's unless the density has a maximum there.", "The values leave out spin–orbit coupling."], "structure": {"cell": {"a": 5.617, "c": 4.005}, "sites": [["Zr", "1a", 0, 0, 0], ["Pd", "2f", 0, 0.5, 0], ["Pd", "4k", 0.248, 0.248, 0.5], ["Au", "1c", 0.5, 0.5, 0]], "relaxed_in": "r²SCAN", "starting_structure": "a calculated one from the Alexandria database"}, "values": {"mean_charges_e": {"Zr": 1.84, "Pd": -0.27, "Au": -0.2}, "mean_basin_volumes_Å3": {"Zr": 12.3, "Pd": 16.1, "Au": 17.6}}, "ground_state": {"method": "r²SCAN", "program": "our DFT code", "energy_above_hull_meV_per_atom": 1, "magnetic_order": "none"}, "run_times": {"this_property": ["Our DFT code, r²SCAN single point with Bader charges (8 atoms, 686 k-points): 24 s on 4 vCPUs (AMD EPYC)."]}}